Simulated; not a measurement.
{"formula": "CaYSi2", "space_group": "Cmcm", "property": "plasma frequency and Fermi velocity", "method": {"name": "r²SCAN", "program": "The DFT code and BoltzTraP2 26.3.1", "known_error": "In our tests on 28 metals, its plasma frequencies missed the measured ones by 13% in the median and were mostly too high, most of all in the magnets Fe and FeSn, at 1.7 and 2.6 times the measured."}, "notes": ["BoltzTraP2 interpolated the bands from 12510 irreducible k-points. The sums over the Fermi surface are at 300 K, without spin–orbit coupling. The plasma frequency is Drude's, unscreened. All electrons are taken to have one mean free path λ, which isn't calculated. Correlations that make electrons heavier are left out.", "These are the figures of the magnetic order that is given, and can change much with that order."], "caution": "Some of these results are doubtful; see the notes after them.", "values": {"plasma_frequency_eV": 1.41, "rms_fermi_velocity_1e5_m_per_s": 2.87, "resistivity_times_mean_free_path_1e-16_ohm_m2": 87.5, "lowest_plasma_frequency_eV": 0.74, "highest_plasma_frequency_eV": 1.72, "resistivity_times_mean_free_path_along_best_axis_1e-16_ohm_m2": 58.8, "resistivity_times_mean_free_path_along_worst_axis_1e-16_ohm_m2": 252}, "structure": {"cell": {"a": 4.301, "b": 13.447, "c": 6.381}, "sites": [["Ca", "4c", 0, 0.2256, 0.25], ["Y", "4c", 0, 0.9515, 0.25], ["Si", "8f", 0, 0.4128, 0.5617]], "relaxed_in": "r²SCAN", "starting_structure": "a calculated one from the Alexandria database"}, "ground_state": {"method": "r²SCAN", "program": "dft", "energy_above_hull_meV_per_atom": 35, "magnetic_order": "antiferromagnetic"}, "notes_on_the_results": {"notes": ["The plasma frequency is 1.72 eV along c, 1.57 along a and 0.74 along b, with a root mean square of 1.41. On their own k-mesh, these sums have 0.21 states per eV and atom at the Fermi level.", "The resistivity times λ is 58.8 × 10⁻¹⁶ Ω m² along c, 75.3 along a and 252 along b, with a harmonic mean of 87.5.", "In this method it has few carriers, whose number rests on a slight overlap of the bands, so these figures are only rough.", "The remaining notes are on the crystal's structure and ground state.", "Only some starts reach its moments, and DFT often gives such a metal moments that the real one lacks, so this one's may not be real."]}, "run_times": {"this_property": ["r²SCAN single point with band energies, 37 runs (16 atoms, 252 k-points, spin-polarised): from 18 s (bands at 115 k-points) to 4.1 min (bands at 735 k-points) on 16 vCPUs, summing to 60 min.", "BoltzTraP2, band interpolation and Boltzmann transport, 5 runs (16 atoms): from 3 s (16 bands, 50 irreducible k-points) to 19 s (20 bands, 1,760 irreducible k-points) on 4 vCPUs, summing to 35 s.", "BoltzTraP2, band interpolation and Boltzmann transport, 2 runs (16 atoms, 20 bands): 88 s (4,725 irreducible k-points) and 9.7 min (12,510 irreducible k-points) on 32 vCPUs.", "Together these used 22 vCPU-hours."]}}